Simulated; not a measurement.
{"formula": "Rb2CdPaSe4", "space_group": "P2/m", "property": "band gap", "method": {"name": "HSE06, without phonons or spin–orbit coupling", "program": "dft", "known_error": "We have no test on such magnets, and in our tests on four magnetic dioxides of actinides HSE06 missed the measured gap by 0.3 eV on average."}, "notes": ["Whether the gap is direct is judged in the zone of the magnetic cell, which is 4 times as large as the crystal's primitive cell and folds its bands.", "Spin–orbit coupling, which is left out, splits a partly filled f shell, and may change this gap markedly.", "The remaining notes are on the crystal's structure and ground state.", "Few compounds of Pa have been made, so a missing competing phase is likelier than usual.", "A partly filled 5f shell has several states in r²SCAN, and a calculation can end in one that is up to 0.1 eV per atom above the lowest, with another gap and another ranking of the magnetic orders.", "r²SCAN puts the filled 5f levels of protactinium too high and the empty ones too low, so the real gap may be much wider than r²SCAN's.", "r²SCAN+rVV10 can choose the wrong magnetic order, or give one to a crystal that really has none."], "caution": "The crystal's structure or ground state is in some doubt; see the notes after the results.", "structure": {"cell": {"a": 7.248, "b": 4.242, "c": 8.322, "beta": 108.27}, "sites": [["Rb", "1a", 0, 0, 0], ["Rb", "1e", 0.5, 0.5, 0], ["Cd", "1f", 0, 0.5, 0.5], ["Pa", "1g", 0.5, 0, 0.5], ["Se", "2m", 0.2303, 0, 0.6903], ["Se", "2n", 0.2754, 0.5, 0.2952]], "relaxed_in": "r²SCAN+rVV10", "starting_structure": "a calculated one from the Alexandria database"}, "values": {"band_gap_eV": 2.12, "gap_type": "direct", "least_direct_gap_eV": 2.12, "band_gap_with_spin_orbit_eV": null}, "ground_state": {"method": "r²SCAN+rVV10", "program": "dft", "energy_above_hull_meV_per_atom": 30, "band_gap_eV": 0.75, "band_gap_with_spin_orbit_eV": 0.59, "magnetic_order": "antiferromagnetic"}, "notes_on_the_results": {"notes": ["HSE06 with spin–orbit coupling isn't set up here for magnets. The change that the coupling makes in r²SCAN+rVV10 would leave a gap of 1.96 eV, but what it does to this partly filled shell there needn't hold in HSE06.", "The remaining notes are on the crystal's structure and ground state.", "The ground state's moments on protactinium are the spins alone, without the orbital moments that spin–orbit coupling brings. The real moments on protactinium, and their order, may be quite different, or they may vanish.", "The ground state's band edges weren't searched for again with spin–orbit coupling, so its gap with that may be too wide."]}, "run_times": {"this_property": ["HSE06 single point with band energies, 2 runs (32 atoms, 6 k-points, bands at 8 k-points, spin-polarised): 16 to 23 min each on 32 vCPUs (Intel Xeon).", "PBEsol+U single point, 2 runs (32 atoms, 4 k-points, spin-polarised): 74 s to 3.4 min each on 4 vCPUs (Intel Xeon).", "PBEsol+U single point (32 atoms, 4 k-points, spin-polarised): 5.2 min on 16 vCPUs (Intel Xeon).", "PBEsol+U search for the lowest filling of the orbitals (32 atoms, 4 k-points, spin-polarised, light settings): 7.6 min on 16 vCPUs (Intel Xeon).", "Together these used 25 vCPU-hours."]}}